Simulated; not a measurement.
{"formula": "SrCa2Bi2", "space_group": "P-3m1", "property": "refractive index and optical absorption", "method": {"name": "r²SCAN with spin–orbit coupling, by independent particles, with the shift that would give HSE06's gap without the coupling, and without excitons, local fields or phonons", "program": "dft", "known_error": "In our tests it missed 15 measured gaps of compounds of Tl, Pb or Bi by 0.4 eV on average, mostly too low, and eight refractive indices were 4% too high."}, "notes": ["Each transition is smeared by 0.1 eV, which limits how well an onset is placed.", "The remaining notes are on the crystal's structure and ground state.", "Without spin–orbit coupling, the gap in r²SCAN+rVV10 of a compound of Pb, Bi or Po can be far wider than the real one, as it is in PbTe and Bi₂Te₃.", "With spin–orbit coupling a gap in r²SCAN+rVV10 is usually too narrow, so it needn't be nearer the real one than the gap without."], "structure": {"cell": {"a": 5.196, "c": 8.036}, "sites": [["Sr", "1a", 0, 0, 0], ["Ca", "2d", "1/3", "2/3", 0.3542], ["Bi", "2d", "1/3", "2/3", 0.765]], "relaxed_in": "r²SCAN+rVV10", "starting_structure": "a calculated one from the Alexandria database"}, "values": {"refractive_index_at_long_wavelengths": 3.01, "electronic_permittivity": 9.06, "refractive_index_at_589_nm": 3.73, "refractive_index_at_589_nm_by_polarisation": {"across c": 3.62, "along c": 3.94}, "birefringence_at_long_wavelengths": 0.103, "birefringence_at_589_nm": 0.321, "abbe_number": null, "onset_of_direct_absorption_at_1_per_μm_eV": 1.41, "onset_above_band_gap_eV": 0.3, "onset_of_direct_absorption_at_10_per_μm_eV": 1.81, "direct_absorption_at_589_nm_per_μm": 28, "efficiency_of_an_ideal_solar_cell_0.5_μm_thick_by_direct_absorption_percent": 26.3}, "ground_state": {"method": "r²SCAN+rVV10", "program": "dft", "energy_above_hull_meV_per_atom": 0, "magnetic_order": "none"}, "notes_on_the_results": {"notes": ["Every transition is moved down by 0.09 eV, which without the coupling would make the least direct gap 1.44 eV, as in HSE06. The coupling narrows r²SCAN's least direct gap by 0.30 eV, to 1.23 eV, which the shift makes 1.14 eV. It narrows r²SCAN's band gap by 0.33 eV, and the same change turns the 1.44 eV in HSE06 into 1.11 eV.", "Some polarisation reaches 1 per μm at 1.21 eV, and at 1.53 eV all of them do, a spread of 0.31 eV. By axis, it is first reached at 1.53 eV across c and 1.21 eV along c.", "Up to 8 eV, the mean ε₂, smoothed, has a peak of 12 at 2.5 eV.", "Light of 589 nm lies above the direct gap, so the index there is the real part of a complex one, which we haven't tested and which can change fast with the wavelength. The mean index doesn't rise from 656 nm to 486, where it is 4.08 and 3.35, so it has no Abbe number.", "Sunlight (AM1.5G) offers 44.0 mA/cm² above the band gap of 1.11 eV, of which a film 500 nm thick on a mirror, with no reflection at its front, absorbs 35.1. With only the radiative loss of a perfect absorber with that gap, a film's efficiency would be 26.3%.", "Without the coupling, by the same functional and shift, absorption would reach 1 per μm at 1.73 eV, which is 0.29 eV above its band gap of 1.44 eV; the spread between polarisations would be 0.45 eV; at 589 nm the absorption would be 5.5 per μm and the index 4.26; a film's efficiency would be 25.1%."]}, "run_times": {"this_property": ["r²SCAN single point, 2 runs (5 atoms): 4 s (75 k-points) and 9 s (243 k-points) on 4 vCPUs (AMD EPYC).", "r²SCAN single point with band energies, 2 runs (5 atoms, 75 k-points): 6 s (bands at 22 k-points) and 7 s (bands at 63 k-points) on 4 vCPUs (AMD EPYC).", "HSE06 single point with band energies (5 atoms, 108 k-points, bands at 3 k-points): 18 s on 16 vCPUs (AMD EPYC).", "r²SCAN+SOC single point with band energies (5 atoms, 75 k-points, with a search for the band edges over many further k-points): 5 s on 16 vCPUs (AMD EPYC).", "r²SCAN+SOC single point with independent-particle optics (5 atoms, 100 k-points, 12,500-point k-mesh for the optics, 96 empty bands): 12 min on 32 vCPUs (AMD EPYC).", "r²SCAN single point with independent-particle optics (5 atoms, 100 k-points, 12,500-point k-mesh for the optics, 48 empty bands): 2.0 min on 16 vCPUs (AMD EPYC).", "r²SCAN single point with independent-particle optics (5 atoms, 144 k-points, 48 empty bands): 2.5 min on 4 vCPUs (AMD EPYC).", "Together these used 7.4 vCPU-hours."]}}